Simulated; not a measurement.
{"material": "amorphous SiO₂/largely crystalline HfO₂ with an oxide layer of 50% Li and 50% Sr", "family": "dipole layers between amorphous silica and largely crystalline hafnia", "design": {"dopant": "Sr", "codopant": "Li", "share": 50}, "added_cations_1e14_per_cm2": {"Li": 3.63, "Sr": 3.63}, "method": "Learned potentials made this structure. NEP89 quenched the two films, and PET-MAD relaxed them, and then, with every mass set to 25 u, melted the middle of the stack at 5000 K, held it at 3200 K for 4.5 ps, cooled it to 1400 K in 9 ps and then to 100 K, and relaxed it. r²SCAN at 500 eV (PAW, Γ point, dipole correction) then relaxed it for up to 12 steps, towards 0.12 eV/Å. Atoms tagged 0 stayed where the potentials put them, and those tagged 2 moved as one body. The undoped stacks' and crystalline oxides' values were calculated beforehand in the DFT code, with the same PAW files. A threshold shift is the vacuum step of a blank, which is the same stack with a layer of HfO₂, less this stack's.", "check_against_measurements": "This method missed its check: for six elements, differences between mean shifts were 0.32 V off, where 0.25 was allowed and predicting no change gives 0.44. That supports a large change's direction, and not its size. The other quantities are unchecked. No measured shift was compared for Li. Measured with Sr alone, in other stacks: the most negative of five caps of unknown dose (Kirsch et al., Applied Physics Letters, 2008), whose shifts were 0.25 to 0.6 V in size (Sivasubramani et al., VLSI Symposium 2007).", "limits": "There is no silicon channel, gate metal or fixed charge, and the layer was put at the interface by hand. The potentials have no explicit long-range electrostatics. PET-MAD's energies favour large dipoles more than r²SCAN's do, so it probably exaggerates differences between layers. The slab's free faces can set its gap. The melt's height is fixed by an assumed volume for each oxide, which the added thickness mostly repeats.", "note": "This is one small glass. Its step scatters from glass to glass by 0.6 to 1.2 V, depending on the layer, so only the mean of many is a prediction. A state's shares are as the DFT code divides it among the atoms, and another division would give other shares.", "zero_of_the_shifts": "The blank only adds HfO₂ to HfO₂, which should shift nothing, yet its vacuum step lies 0.26 ± 0.05 V from that of the stack with no layer, for an unknown cause. So the zero of these shifts is unsure by about that much, and those from the blank were mostly more negative than the measured ones.", "threshold_shift_of_all_cells_V": {"mean": -0.884, "standard_error": 0.082, "cells": 128, "mean_from_the_stack_with_no_layer": -0.619}, "r2SCAN": {"vacuum_step_hafnia_less_silica_eV": -1.631, "slab_gap_eV": 3.748, "highest_filled_state_shares": {"Si": 0.06, "O": 0.93, "Hf": 0.0, "Li": 0.01, "Sr": 0.0}, "lowest_empty_state_shares": {"Si": 0.0, "O": 0.39, "Hf": 0.61, "Li": 0.0, "Sr": 0.0}, "threshold_shift_V": 0.031, "largest_force_left_eV_per_angstrom": 0.095, "dopants": {"Li": {"effective_coordination_number": 3.4, "oxygen_bond_angstrom": 2.03, "share_of_its_oxygens_on_Si": 0.38, "share_of_its_oxygens_on_Hf": 0.69}, "Sr": {"effective_coordination_number": 4.85, "oxygen_bond_angstrom": 2.527, "share_of_its_oxygens_on_Si": 0.53, "share_of_its_oxygens_on_Hf": 0.63}}, "Si_O_Si_bridges": 41, "oxygens_on_one_Si": 14, "O_O_bonds": 0}, "structure_from_the_learned_potentials": {"cell_angstrom": [10.5, 10.5, 28.0], "elements": "Si Si Si Si O Si O O O O O O O O Si O Si O O O O Si Si O Si O Si Si O Si O Si O O Si O O Si Si O Si O O O Si O Si O O O O O O O O Si O O O Si O O O O O O Si O O O Si O O O O Hf Hf Hf O O Hf O Hf O Hf O O Hf O O Hf Hf O O Hf Hf O O Hf Hf O O O O Hf O O Hf O Hf O O Hf O O O O O O O Hf O O O O Hf Hf O O O O O Hf Hf O O O O O O O O Hf Hf O O O Li Sr O Sr Li Sr Li O Sr Li O", "tags": "10110101010010101001100110010000001010010001110011011111001011010101111012222222211112211112212111111122111221212121221211121121221112221212222211111111111111", "positions_angstrom": [[5.31, 10.197, 11.492], [0.029, 0.477, 6.111], [5.236, 2.733, 12.099], [1.106, 1.292, 9.629], [0.359, 4.674, 5.472], [8.899, 2.441, 10.802], [9.82, 3.483, 7.494], [7.965, 1.201, 11.235], [0.684, 6.24, 7.681], [6.421, 9.766, 7.779], [0.181, 1.954, 5.459], [3.672, 9.9, 7.763], [0.04, 7.164, 10.093], [10.15, 7.222, 5.483], [4.507, 4.002, 9.38], [7.643, 7.976, 5.56], [10.405, 5.962, 9.098], [6.54, 6.491, 7.359], [8.519, 3.264, 5.191], [4.311, 9.375, 12.423], [8.124, 4.285, 14.563], [5.299, 6.483, 8.37], [2.772, 0.63, 7.162], [4.204, 3.44, 13.142], [8.28, 10.106, 11.333], [7.267, 3.893, 7.413], [9.726, 9.904, 8.632], [1.721, 3.931, 10.621], [4.418, 3.445, 7.862], [9.18, 8.419, 5.987], [9.658, 9.838, 5.311], [4.358, 3.107, 6.292], [4.987, 6.878, 5.28], [2.139, 1.494, 8.39], [8.177, 3.065, 13.512], [1.559, 10.446, 6.319], [6.792, 9.543, 11.747], [0.732, 6.16, 6.051], [6.57, 6.749, 5.77], [5.146, 7.935, 9.075], [3.713, 6.039, 5.943], [9.44, 8.628, 7.606], [3.912, 6.239, 7.547], [1.843, 2.268, 10.716], [5.081, 9.532, 8.536], [6.064, 6.443, 14.261], [8.556, 4.02, 8.368], [9.779, 0.637, 7.555], [5.317, 1.137, 12.294], [5.93, 0.243, 16.873], [2.232, 6.563, 5.55], [10.1, 1.839, 9.919], [5.48, 5.302, 9.442], [9.416, 9.719, 12.371], [8.105, 3.342, 9.752], [5.894, 7.277, 15.623], [7.074, 5.351, 5.12], [8.817, 5.601, 8.691], [9.201, 3.213, 12.214], [9.993, 3.36, 5.882], [0.473, 4.535, 9.775], [4.893, 10.353, 9.972], [3.708, 4.437, 5.595], [0.664, 10.157, 9.518], [3.584, 1.677, 6.203], [1.655, 4.427, 12.133], [7.146, 3.866, 5.788], [3.047, 4.452, 9.864], [6.94, 8.533, 15.697], [8.59, 9.654, 9.762], [3.186, 9.589, 13.621], [5.812, 2.971, 5.558], [9.797, 5.087, 17.01], [0.682, 6.559, 22.827], [7.685, 6.559, 22.82], [4.185, 10.44, 21.35], [5.934, 2.605, 22.45], [7.684, 10.442, 21.351], [5.934, 4.075, 21.057], [9.436, 6.604, 20.864], [9.433, 2.604, 22.457], [1.237, 3.172, 15.36], [0.787, 9.298, 17.547], [5.713, 3.524, 16.131], [7.378, 9.427, 17.586], [5.935, 6.603, 20.864], [9.435, 4.075, 21.066], [5.64, 4.505, 14.502], [0.94, 8.49, 15.74], [1.122, 5.787, 14.503], [4.141, 9.72, 17.082], [7.685, 5.19, 21.347], [7.68, 3.752, 22.877], [8.059, 7.655, 18.276], [0.684, 5.192, 21.353], [6.104, 6.656, 18.723], [0.782, 5.215, 19.22], [0.393, 7.648, 18.598], [2.238, 4.217, 13.987], [2.33, 1.443, 18.715], [8.318, 1.625, 14.184], [6.605, 3.322, 12.849], [2.431, 1.356, 20.867], [2.433, 9.328, 21.066], [9.321, 1.292, 18.691], [0.47, 2.449, 18.297], [1.913, 10.428, 13.128], [0.682, 10.442, 21.353], [5.936, 1.352, 20.867], [2.336, 6.644, 18.804], [2.43, 6.606, 20.869], [3.707, 5.212, 14.927], [4.184, 5.191, 21.348], [2.259, 5.71, 17.048], [4.186, 6.557, 22.823], [2.738, 8.367, 17.901], [9.433, 9.327, 21.061], [4.185, 3.75, 22.875], [0.709, 0.079, 19.246], [5.935, 9.324, 21.06], [2.371, 7.09, 15.379], [4.232, 5.775, 19.111], [7.634, 5.325, 19.242], [0.684, 1.31, 22.828], [6.122, 6.139, 16.794], [9.429, 6.191, 18.658], [2.434, 2.604, 22.453], [4.357, 7.821, 15.912], [7.683, 9.001, 22.878], [0.681, 9.002, 22.878], [9.417, 10.261, 17.175], [4.041, 0.356, 18.973], [1.074, 4.001, 17.208], [2.433, 7.854, 22.454], [4.185, 8.999, 22.877], [0.684, 3.752, 22.88], [8.157, 2.543, 17.896], [7.684, 1.309, 22.826], [5.595, 8.548, 18.246], [4.183, 1.308, 22.822], [2.434, 4.077, 21.064], [9.433, 1.355, 20.87], [5.934, 7.853, 22.45], [9.433, 7.853, 22.45], [2.953, 3.144, 17.899], [2.231, 0.251, 17.064], [5.1, 3.01, 10.53], [7.483, 8.415, 8.417], [0.924, 8.442, 11.747], [2.668, 8.024, 13.655], [5.852, 2.206, 18.407], [9.71, 5.34, 15.062], [10.476, 0.392, 14.419], [4.069, 4.528, 16.962], [3.937, 10.159, 14.959], [6.358, 0.164, 14.468], [7.885, 3.82, 16.529], [7.702, 0.081, 19.227]]}, "structure_after_r2SCAN": {"cell_angstrom": [10.5, 10.5, 28.0], "elements": "Si Si Si Si O Si O O O O O O O O Si O Si O O O O Si Si O Si O Si Si O Si O Si O O Si O O Si Si O Si O O O Si O Si O O O O O O O O Si O O O Si O O O O O O Si O O O Si O O O O Hf Hf Hf O O Hf O Hf O Hf O O Hf O O Hf Hf O O Hf Hf O O Hf Hf O O O O Hf O O Hf O Hf O O Hf O O O O O O O Hf O O O O Hf Hf O O O O O Hf Hf O O O O O O O O Hf Hf O O O Li Sr O Sr Li Sr Li O Sr Li O", "tags": "10110101010010101001100110010000001010010001110011011111001011010101111012222222211112211112212111111122111221212121221211121121221112221212222211111111111111", "positions_angstrom": [[5.285, 10.107, 11.463], [0.029, 0.477, 6.111], [5.183, 2.632, 12.053], [1.091, 1.286, 9.618], [0.359, 4.674, 5.472], [8.866, 2.414, 10.794], [9.82, 3.483, 7.494], [7.894, 1.19, 11.188], [0.684, 6.24, 7.681], [6.426, 9.734, 7.756], [0.181, 1.954, 5.459], [3.672, 9.9, 7.763], [0.003, 7.171, 10.07], [10.15, 7.222, 5.483], [4.513, 3.994, 9.374], [7.643, 7.976, 5.56], [10.398, 5.962, 9.087], [6.54, 6.491, 7.359], [8.519, 3.264, 5.191], [4.287, 9.243, 12.358], [7.996, 4.211, 14.525], [5.299, 6.483, 8.37], [2.772, 0.63, 7.162], [4.139, 3.325, 13.081], [8.25, 10.105, 11.314], [7.267, 3.893, 7.413], [9.726, 9.904, 8.632], [1.719, 3.93, 10.579], [4.418, 3.445, 7.862], [9.18, 8.419, 5.987], [9.658, 9.838, 5.311], [4.358, 3.107, 6.292], [4.987, 6.878, 5.28], [2.139, 1.494, 8.39], [8.102, 2.987, 13.488], [1.559, 10.446, 6.319], [6.781, 9.494, 11.73], [0.732, 6.16, 6.051], [6.57, 6.749, 5.77], [5.134, 7.93, 9.074], [3.713, 6.039, 5.943], [9.44, 8.628, 7.606], [3.912, 6.239, 7.547], [1.824, 2.266, 10.704], [5.085, 9.519, 8.515], [5.91, 6.305, 14.051], [8.556, 4.02, 8.368], [9.779, 0.637, 7.555], [5.244, 1.041, 12.272], [5.822, 0.0, 16.797], [2.232, 6.563, 5.55], [10.08, 1.805, 9.936], [5.481, 5.297, 9.439], [9.396, 9.768, 12.352], [8.107, 3.352, 9.756], [5.775, 7.103, 15.43], [7.074, 5.351, 5.12], [8.817, 5.601, 8.691], [9.163, 3.152, 12.225], [9.993, 3.36, 5.882], [0.468, 4.53, 9.743], [4.904, 10.333, 9.947], [3.708, 4.437, 5.595], [0.666, 10.152, 9.501], [3.584, 1.677, 6.203], [1.654, 4.436, 12.08], [7.146, 3.866, 5.788], [3.051, 4.448, 9.842], [6.84, 8.335, 15.555], [8.584, 9.651, 9.751], [3.152, 9.464, 13.546], [5.812, 2.971, 5.558], [9.663, 4.842, 16.865], [0.533, 6.284, 22.669], [7.536, 6.284, 22.662], [4.036, 10.165, 21.191], [5.785, 2.33, 22.292], [7.535, 10.167, 21.193], [5.785, 3.8, 20.899], [9.288, 6.329, 20.706], [9.284, 2.33, 22.298], [1.112, 2.915, 15.206], [0.633, 9.032, 17.394], [5.592, 3.261, 16.035], [7.255, 9.154, 17.462], [5.786, 6.328, 20.706], [9.286, 3.801, 20.908], [5.558, 4.364, 14.472], [0.762, 8.231, 15.602], [1.028, 5.593, 14.425], [4.024, 9.49, 16.962], [7.536, 4.915, 21.189], [7.531, 3.478, 22.719], [7.915, 7.372, 18.122], [0.536, 4.917, 21.194], [5.958, 6.371, 18.54], [0.639, 4.938, 19.071], [0.255, 7.384, 18.461], [2.168, 4.049, 13.913], [2.17, 1.182, 18.559], [8.275, 1.562, 14.18], [6.543, 3.205, 12.818], [2.282, 1.081, 20.709], [2.284, 9.053, 20.908], [9.179, 1.024, 18.542], [0.324, 2.184, 18.137], [1.907, 10.349, 13.065], [0.533, 10.168, 21.195], [5.787, 1.078, 20.709], [2.182, 6.388, 18.65], [2.282, 6.332, 20.711], [3.606, 5.034, 14.884], [4.035, 4.916, 21.19], [2.108, 5.45, 16.92], [4.037, 6.282, 22.664], [2.586, 8.083, 17.689], [9.284, 9.052, 20.903], [4.036, 3.475, 22.717], [0.561, -0.188, 19.094], [5.786, 9.05, 20.902], [2.269, 6.908, 15.282], [4.092, 5.499, 18.938], [7.482, 5.044, 19.076], [0.535, 1.035, 22.67], [5.987, 5.91, 16.57], [9.284, 5.926, 18.515], [2.285, 2.329, 22.295], [4.253, 7.645, 15.772], [7.534, 8.726, 22.719], [0.532, 8.727, 22.72], [9.268, 10.014, 17.031], [3.88, 0.084, 18.831], [0.925, 3.748, 17.066], [2.284, 7.58, 22.296], [4.036, 8.724, 22.718], [0.535, 3.478, 22.722], [8.023, 2.287, 17.77], [7.535, 1.035, 22.668], [5.467, 8.269, 18.112], [4.034, 1.033, 22.664], [2.285, 3.802, 20.906], [9.285, 1.081, 20.712], [5.786, 7.578, 22.292], [9.284, 7.579, 22.292], [2.796, 2.884, 17.757], [2.07, -0.004, 16.908], [5.088, 2.958, 10.493], [7.5, 8.403, 8.42], [0.842, 8.403, 11.763], [2.594, 7.915, 13.596], [5.72, 1.969, 18.276], [9.588, 5.282, 14.947], [10.516, 0.458, 14.407], [3.905, 4.274, 16.869], [3.901, 10.016, 14.886], [6.33, 0.078, 14.433], [7.802, 3.597, 16.435], [7.574, -0.191, 19.092]]}, "run_times": ["melt and quench of 2 cells with the learned potential PET-MAD, 64 runs (158 atoms): 2,682 to 5,552 s each on 4 vCPUs (AMD EPYC, Intel Xeon).", "r²SCAN relaxation, 128 runs (158 atoms): 75 to 1,528 s each on 16 vCPUs (AMD EPYC, Intel Xeon).", "HSE06 single point, 4 runs (158 atoms): 374 to 922 s each on 16 vCPUs (AMD EPYC, Intel Xeon)."]}